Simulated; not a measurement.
{"formula": "La4Ag3Sb8", "space_group": "I-42m", "property": "orbital make-up of the electronic states", "method": {"name": "r²SCAN+rVV10, with Löwdin's projections of the states", "program": "our DFT code", "known_error": "In our tests on 61 crystals, our DFT code and VASP agreed within 0.05 eV on a centre and 1 point on a share nine times in ten, but another choice of orbitals often changes a share by 10 to 60% of itself, and typically moves a centre by 0.1 eV, or by 0.3 for an early metal's d and 0.7 for a metal's p."}, "notes": ["Our DFT code projects the states on free atoms' orbitals, made orthogonal by Löwdin's method, and our own script averages over energy, so counts and shares are approximate.", "A shell's centre is the mean energy of the middle 80% of its filled states, over all its element's atoms, and its marks are the means around their 10% and 90% points. Its count includes its share of the bonds, so a formally empty shell has one too.", "Energies are from the Fermi level, and states are counted down to −12 eV, or −17 for La 5d, Sb 5s and Sb 5p. A shell may have gaps between its marks, so its centre is a mean and needn't be a level. Weight in a distant band can pull a mark far out, and the centre too.", "Densities of states are of both spins, and are converged to about 5%, except beside narrow peaks and in dips. Those at the Fermi level are averaged over about 0.1 eV, so beside a steep edge they take in its tail.", "The rest of the states lies in shells that aren't named, such as most elements' outer s, or in no orbital, as between the atoms. Most metals' empty p shells aren't projected on, so their neighbours' counts and shares take in part of that weight.", "The d shell of La is wide enough to take in part of the neighbours' states, so its weight in the filled states and at the Fermi level can be too high.", "The f shell of La is empty in the free atom, so its count is mixed in from other states, and its weight in the filled states and at the Fermi level depends much on the projection.", "These states are calculated without spin–orbit coupling, which would split Sb 5p."], "values": {"filled_shells": {"La 5d": {"electrons_per_atom": 2.2, "centre_eV": -2.37, "lower_mark_eV": null, "upper_mark_eV": -0.6}, "La 4f": {"electrons_per_atom": 0.2, "centre_eV": -1.29, "lower_mark_eV": -5.0, "upper_mark_eV": -0.2}, "Ag 4d": {"electrons_per_atom": 9.8, "centre_eV": -4.86, "lower_mark_eV": -5.4, "upper_mark_eV": -3.7}, "Sb 5s": {"electrons_per_atom": 1.6, "centre_eV": -9.03, "lower_mark_eV": -10.4, "upper_mark_eV": -5.1}, "Sb 5p": {"electrons_per_atom": 3.5, "centre_eV": -2.3, "lower_mark_eV": -5.3, "upper_mark_eV": -0.6}}, "states_at_the_fermi_level_per_eV_per_atom": 0.38, "mean_states_per_eV_per_atom_in_ranges_from_the_fermi_level": {"−1.5 to 0 eV": 0.67, "−0.3 to 0 eV": 0.38, "0 to 0.3 eV": 0.43, "0 to 1.5 eV": 0.22}, "shares_at_the_fermi_level_percent": {"Sb 5p": 65, "La 5d": 17, "La 4f": 8, "Ag 4d": 5, "Sb 5s": 2, "the rest": 4}, "states_at_the_fermi_level_per_eV_per_atom_of_its_element": {"La 5d": 0.24, "La 4f": 0.11, "Ag 4d": 0.085, "Sb 5s": 0.017, "Sb 5p": 0.46}}, "structure": {"cell": {"a": 6.272, "c": 21.104}, "sites": [["La", "8i", 0.2477, 0.2477, 0.1269], ["Ag", "2a", 0, 0, 0], ["Ag", "4c", 0, 0.5, 0], ["Sb", "4d", 0, 0.5, 0.25], ["Sb", "4e", 0, 0, 0.2504], ["Sb", "8i", 0.2446, 0.2446, 0.4193]], "relaxed_in": "r²SCAN+rVV10", "starting_structure": "a calculated one, made by putting other elements into a structure from the Materials Project or the Crystallography Open Database and relaxing it with the learned potential PET-OMat"}, "ground_state": {"method": "r²SCAN+rVV10", "program": "our DFT code", "energy_above_hull_meV_per_atom": 41, "magnetic_order": "none"}, "notes_on_the_results": {"notes": ["Part of La 5d lies far down, among the s bands, which pull its lower mark down to −7.9 eV, so that isn't given as a value.", "Within 1.5 eV of the Fermi level the density of states, per eV and atom and averaged over about 0.1 eV, is highest (0.98) at the lower end of that range. Within 1.5 eV of the Fermi level it is lowest (0.10) at +0.55 eV."]}, "run_times": {"this_property": ["Our DFT code, r²SCAN+rVV10 single point with density of states (15 atoms, 6×6×6 k-mesh, 11×11×11 k-mesh for the density of states): 2.5 min on 16 vCPUs (Intel Xeon)."]}}